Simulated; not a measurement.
{"formula": "Cs2KZn2F7", "space_group": "I4/mmm", "property": "effective masses", "method": {"name": "r²SCAN without spin–orbit coupling or phonons, as the bare bands' conductivity masses, averaged over each edge's carriers at 300 K", "program": "The DFT code and BoltzTraP2 26.3.1", "known_error": "We have no test on bands as narrow as its holes', whose masses depend strongly on the functional, and whose real carriers often hop as small polarons, while in our tests the electrons' masses of 12 semiconductors were 8% off HSE06's."}, "notes": ["A carrier's mass is the harmonic mean over directions.", "The distance to the next band is the least at one k-point, among the states within 0.1 eV of the edge.", "Values are capped at 50 mₑ. A heavier mass is only rough, and the interpolation's noise can make it far too light.", "Coordinates of k are in the reciprocal axes of the conventional cell.", "The remaining notes are on the crystal's structure and ground state.", "The gap of a halide in r²SCAN is typically 25 to 35% too narrow, by our tests."], "caution": "Some of these results are doubtful; see the notes after them.", "structure": {"cell": {"a": 4.167, "c": 22.664}, "sites": [["Cs", "4e", 0, 0, 0.1835], ["K", "2a", 0, 0, 0], ["Zn", "4e", 0, 0, 0.4122], ["F", "2b", 0, 0, 0.5], ["F", "4e", 0, 0, 0.3241], ["F", "8g", 0, 0.5, 0.0861]], "relaxed_in": "r²SCAN", "starting_structure": "a calculated one from the Alexandria database"}, "values": {"electron_mass_mₑ": 0.48, "electron_masses_by_direction_mₑ": {"in the ab plane": 0.48, "along c": 0.5}, "electron_density_of_states_mass_mₑ": 0.48, "effective_density_of_conduction_states_at_300_K_per_cm3": 8.3e+18, "conduction_bottom_at": "Γ", "distance_to_the_next_conduction_band_eV": 1.34, "hole_mass_mₑ": 3.2, "hole_masses_by_direction_mₑ": {"in the ab plane": 2.2, "along c": "over 50"}, "hole_density_of_states_mass_mₑ": 15, "effective_density_of_valence_states_at_300_K_per_cm3": 1.5e+21, "valence_top_at": "zone-boundary point k = (0.5, 0.5, 0)", "distance_to_the_next_valence_band_eV": 0.06}, "ground_state": {"method": "r²SCAN", "program": "dft", "energy_above_hull_meV_per_atom": 8, "magnetic_order": "none"}, "notes_on_the_results": {"notes": ["Holes, whose edge lies at the zone-boundary point k = (0.5, 0.5, 0): 2.17 mₑ in the ab plane and 5000 along c, with a harmonic mean of 3.25. Their density-of-states mass, with all bands and valleys, is 15.0 mₑ. At the edge's own wavevector, the next band lies 0.06 eV lower. Among the states within 0.1 eV of the edge, that vertical distance is no smaller.", "HSE06 puts the valence top at zone-boundary point k = (0.5, 0, 0.5), so the holes' masses may differ from these."]}, "run_times": {"this_property": ["r²SCAN single point with band energies, 2 runs (12 atoms, 49 k-points): 10 s (bands at 17 k-points) and 11 s (bands at 35 k-points) on 4 vCPUs (Intel Xeon).", "r²SCAN single point with band energies, 4 runs (12 atoms, 49 k-points): from 6 s (bands at 190 k-points) to 11 s (bands at 320 k-points) on 16 vCPUs, summing to 35 s.", "BoltzTraP2, band interpolation and Boltzmann transport (12 atoms, 4 bands, 453 irreducible k-points): 14 s on 4 vCPUs (AMD EPYC).", "Together these used 12 vCPU-minutes."]}}